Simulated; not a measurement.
{"formula": "Y2Ni2Rh5Zn", "space_group": "P4/mbm", "property": "electric field gradients and quadrupole couplings", "method": {"name": "r²SCAN", "program": "our DFT code", "known_error": "In our tests on 74 crystals, 83 quadrupole couplings of various elements lay typically 10% from the measured ones, and within 25% four times in five, though small ones can be far off."}, "notes": ["The gradients are for atoms at rest. Vzz is the tensor's principal value of largest size. A coupling is the size of eQVzz/h, for the isotope's tabulated quadrupole moment Q (Stone, IAEA, INDC(NDS)-0833, 2021). A site's number counts its element's sites in the structure's order.", "The gradient at Ni is less sure than the known error says. In our repeats of gradients over 0.3 × 10²¹ V/m² that passed our other checks, our DFT code's and VASP's sizes differed by over a quarter at 17 of 48 sites of Ni and 12 of 44 of Ir, against 4% of all others."], "caution": "Some of these results are doubtful; see the notes after them.", "structure": {"cell": {"a": 9.057, "c": 3.796}, "sites": [["Y", "4g", 0.1751, 0.6751, 0], ["Ni", "4g", 0.3765, 0.8765, 0], ["Rh", "2c", 0, 0.5, 0.5], ["Rh", "8j", 0.0661, 0.2052, 0.5], ["Zn", "2a", 0, 0, 0]], "relaxed_in": "r²SCAN", "starting_structure": "a calculated one from the Alexandria database"}, "values": {"sites": {"Y": {"Vzz_1e21_V_per_m2": -3.95, "asymmetry": 0.22}, "Ni": {"Vzz_1e21_V_per_m2": 1.5, "asymmetry": 0.62, "isotope": "61Ni", "quadrupole_coupling_size_MHz": 5.88, "highest_NQR_line_MHz": 3.13}, "Rh1": {"Vzz_1e21_V_per_m2": -8.39, "asymmetry": 0.34}, "Rh2": {"Vzz_1e21_V_per_m2": -4.85, "asymmetry": 0.33}, "Zn": {"Vzz_1e21_V_per_m2": -3.99, "asymmetry": 0.0, "Vzz_axis": "along c", "isotope": "67Zn", "quadrupole_coupling_size_MHz": 11.8, "highest_NQR_line_MHz": 3.53}}}, "ground_state": {"method": "r²SCAN", "program": "our DFT code", "energy_above_hull_meV_per_atom": 84, "magnetic_order": "none"}, "notes_on_the_results": {"notes": ["At Y, Ni, Rh1 and Rh2, a coarser mesh of k-points may change the gradient by up to a quarter, or by 0.04 × 10²¹ V/m² where it is small."]}, "run_times": {"this_property": ["Our DFT code, r²SCAN single point with electric field gradients, 2 runs (20 atoms): 17 s (288 k-points) and 19 s (600 k-points) on 16 vCPUs."]}}